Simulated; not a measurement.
{"formula": "C19H15BrO3", "space_group": "P-1", "property": "effective masses", "method": {"name": "r²SCAN+rVV10 without spin–orbit coupling or phonons, as the bare bands' conductivity masses, averaged over each edge's carriers at 300 K", "program": "The DFT code and BoltzTraP2 26.3.1"}, "notes": ["A carrier's mass is the harmonic mean over directions.", "The distance to the next band is the least at one k-point, among the states within 0.1 eV of the edge.", "Values are capped at 50 mₑ. A heavier mass is only rough, and the interpolation's noise can make it far too light.", "Coordinates of k are in the reciprocal axes of the conventional cell.", "The remaining notes are on the crystal's structure and ground state.", "In a crystal of molecules, the gap in r²SCAN+rVV10 was typically 35 to 45% narrower than by G₀W₀ in our tests."], "values": {"electron_mass_mₑ": 5.0, "electron_masses_by_direction_mₑ": {"at 7° from the normal to the bc plane": 2.2, "at 7° from [01−1]": 13, "at 6° from [011]": 15}, "electron_density_of_states_mass_mₑ": 5.3, "effective_density_of_conduction_states_at_300_K_per_cm3": 3.1e+20, "conduction_bottom_at": "zone-boundary point k = (0, 0.5, 0)", "distance_to_the_next_conduction_band_eV": 0.11, "hole_mass_mₑ": 3.9, "hole_masses_by_direction_mₑ": {"at 18° from [1−10]": 2.2, "along [110]": 3.3, "normal to the ab plane": "over 50"}, "hole_density_of_states_mass_mₑ": 4.0, "effective_density_of_valence_states_at_300_K_per_cm3": 2e+20, "valence_top_at": "zone-boundary point k = (0, 0, 0.5)", "distance_to_the_next_valence_band_eV": 0.09}, "structure": {"cell": {"a": 7.273, "b": 9.948, "c": 10.999, "alpha": 97.71, "beta": 95.3, "gamma": 106.49}, "sites": [["C", "2i", 0.0044, 0.2379, 0.247], ["C", "2i", 0.0248, 0.746, 0.2084], ["C", "2i", 0.0517, 0.852, 0.3034], ["C", "2i", 0.1187, 0.2725, 0.9016], ["C", "2i", 0.1244, 0.6333, 0.2065], ["C", "2i", 0.145, 0.2415, 0.3374], ["C", "2i", 0.1966, 0.8443, 0.7463], ["C", "2i", 0.2619, 0.5128, 0.6124], ["C", "2i", 0.3071, 0.07, 0.0757], ["C", "2i", 0.3283, 0.7377, 0.9198], ["C", "2i", 0.3239, 0.6167, 0.5403], ["C", "2i", 0.3484, 0.3192, 0.3496], ["C", "2i", 0.338, 0.1678, 0.9953], ["C", "2i", 0.3546, 0.8361, 0.8383], ["C", "2i", 0.3909, 0.4951, 0.706], ["C", "2i", 0.4182, 0.4214, 0.2749], ["C", "2i", 0.4608, 0.0691, 0.1591], ["C", "2i", 0.4821, 0.7347, 1.0027], ["C", "2i", 0.4838, 0.3008, 0.441], ["H", "2i", 0.029, 0.0716, 0.6969], ["H", "2i", 0.0366, 0.2925, 0.1692], ["H", "2i", 0.032, 0.5374, 0.2335], ["H", "2i", 0.0995, 0.1811, 0.4103], ["H", "2i", 0.1132, 0.4449, 0.5946], ["H", "2i", 0.1545, 0.8634, 0.3851], ["H", "2i", 0.1541, 0.6002, 0.1138], ["H", "2i", 0.1639, -0.0036, 0.0722], ["H", "2i", 0.1887, 0.6604, 0.9183], ["H", "2i", 0.2239, 0.6336, 0.4691], ["H", "2i", 0.2592, 0.6708, 0.2703], ["H", "2i", 0.3192, 0.4351, 0.2012], ["H", "2i", 0.3424, 0.415, 0.7632], ["H", "2i", 0.4412, -0.0056, 0.2235], ["H", "2i", 0.4629, 0.6575, 0.0648], ["O", "2i", 0.1719, 0.3775, 0.9812], ["O", "2i", 0.1845, 0.1577, 0.9058], ["O", "2i", 0.2348, 0.9197, 0.6664], ["Br", "2i", 0.4087, 0.1588, 0.5411]], "relaxed_in": "r²SCAN+rVV10", "starting_structure": "a measured one from the Crystallography Open Database"}, "ground_state": {"method": "r²SCAN+rVV10", "program": "dft", "energy_above_hull_meV_per_atom": 236, "magnetic_order": "none"}, "notes_on_the_results": {"notes": ["Holes, whose edge lies at the zone-boundary point k = (0, 0, 0.5): 2.22 mₑ at 18° from [1−10], 3.34 along [110] and 98 normal to the ab plane, with a harmonic mean of 3.95. Their density-of-states mass, with all bands and valleys, is 3.97 mₑ. At the edge's own wavevector, the next band lies 0.13 eV lower. Among the states within 0.1 eV of the edge, that vertical distance falls to about 0.09 eV.", "The remaining notes are on the crystal's structure and ground state.", "Its volume ends 9% smaller than in the measured structure from which it began. The calculation leaves out thermal and zero-point expansion."], "on_the_method": {"known_error": "We have no test on crystals of molecules or on bands as narrow as its electrons' and holes', whose masses depend strongly on the functional, and whose real carriers often hop as small polarons."}}, "run_times": {"this_property": ["r²SCAN+rVV10 single point with band energies, 5 runs (76 atoms, 18 k-points): from 34 s (bands at 42 k-points) to 2.9 min (bands at 320 k-points) on 16 vCPUs, summing to 8.3 min.", "BoltzTraP2, band interpolation and Boltzmann transport (76 atoms, 7 bands, 533 irreducible k-points): 7 s on 4 vCPUs (AMD EPYC).", "Together these used 2.2 vCPU-hours."]}}